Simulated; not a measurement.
{"formula": "CuHg(SeO3)2", "space_group": "P2_1/c", "property": "refractive index and optical absorption", "method": {"name": "r²SCAN by independent particles, moved to HSE06's gap, without excitons, local fields, phonons or spin–orbit coupling", "program": "dft", "known_error": "We have no test on magnets, and in our tests on 54 other crystals with direct gaps over 1.2 eV, it missed the refractive index measured below the gap by 3% on average."}, "notes": ["The onsets share the error of HSE06's gap. In our tests on nine magnetic oxides of copper, HSE06's gap was always wider than the measured one, by 1.4 eV on average.", "The remaining notes are on the crystal's structure and ground state.", "r²SCAN can choose the wrong magnetic order, or give one to a crystal that really has none."], "caution": "Some of these results are doubtful; see the notes after them.", "structure": {"cell": {"a": 7.568, "b": 10.494, "c": 7.494, "beta": 94.72}, "sites": [["Cu", "4e", 0.1837, 0.0845, 0.4796], ["Hg", "4e", 0.2402, 0.0576, 0.0111], ["Se", "4e", 0.0673, 0.7188, 0.7452], ["Se", "4e", 0.4487, 0.6051, 0.1876], ["O", "4e", 0.0376, 0.6215, 0.922], ["O", "4e", 0.0458, 0.6132, 0.5692], ["O", "4e", 0.1356, 0.2087, 0.285], ["O", "4e", 0.2895, 0.0111, 0.7033], ["O", "4e", 0.367, 0.014, 0.3427], ["O", "4e", 0.4916, 0.6358, 0.4102]], "relaxed_in": "r²SCAN", "starting_structure": "a measured one from the Crystallography Open Database"}, "values": {"refractive_index_at_long_wavelengths": 1.92, "electronic_permittivity": 3.67, "refractive_index_at_589_nm": 1.96, "refractive_index_at_589_nm_by_polarisation": {"along b": 1.89, "at 9° from a": 1.98, "nearly perpendicular to the ab plane": 2.0}, "birefringence_at_long_wavelengths": 0.102, "birefringence_at_589_nm": 0.112, "abbe_number": 29, "onset_of_direct_absorption_at_1_per_μm_eV": 3.92, "onset_above_band_gap_eV": 0.06, "onset_of_direct_absorption_at_10_per_μm_eV": 4.18, "direct_absorption_at_589_nm_per_μm": 0, "efficiency_of_an_ideal_solar_cell_0.5_μm_thick_by_direct_absorption_percent": 0.1}, "ground_state": {"method": "r²SCAN", "program": "dft", "energy_above_hull_meV_per_atom": 0, "magnetic_order": "antiferromagnetic"}, "notes_on_the_results": {"notes": ["Every transition is moved up by 2.15 eV, which makes the least direct gap 3.87 eV, as in HSE06. That is also its band gap, to within 0.02 eV.", "The transition across r²SCAN's least direct gap is forbidden or nearly so: its Kane energy 2|p|²/m is under 0.01 eV. The first transition at that point whose mean Kane energy is 1 eV or more lies 2.64 eV higher.", "The polarisations' onsets lie close together: their spread, from where one reaches 1 per μm to where all do, is 0.05 eV.", "Up to 11 eV, the mean ε₂, smoothed by 0.1 eV, has peaks of 0.99 at 4.2 eV and 4.0 at 8.9 eV.", "The shift exceeds the gap that it corrects, so the strength of the absorption near the edge is uncertain. Where that absorption is strong, the index is uncertain too, even at long wavelengths. In a magnet one shift for all transitions is crude, and those within an ion's own shell, which colour many such crystals, are missing. Local fields, which are strong in a molecule or a molecular ion, would lower the index most along its bonds, and can halve the birefringence. If p, d or f levels of Hg form a band edge, spin–orbit coupling mixes them, which can brighten a weak or forbidden transition, though not one that parity forbids.", "The remaining notes are on the crystal's structure and ground state.", "Without a U, the gap in r²SCAN of a compound with moments on an open d shell can be several times too narrow."]}, "run_times": {"this_property": ["HSE06 single point with band energies (80 atoms, 4 k-points, bands at 2 k-points, spin-polarised): 3.5 min on 32 vCPUs (AMD EPYC).", "r²SCAN single point with independent-particle optics (80 atoms, 36 k-points, 247 empty bands, k·p interpolation between the k-points, spin-polarised): 60 min on 32 vCPUs (AMD EPYC).", "r²SCAN single point with independent-particle optics (80 atoms, 36 k-points, 1 k-point for the optics, 114 empty bands, spin-polarised): 2.7 min on 16 vCPUs (AMD EPYC).", "Together these used 35 vCPU-hours."]}}